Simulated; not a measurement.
{"formula": "HfPd9Zn2", "space_group": "P4/mmm", "property": "electric field gradients and quadrupole couplings", "method": {"name": "r²SCAN", "program": "our DFT code", "known_error": "In our tests on 74 crystals, 83 quadrupole couplings of various elements lay typically 10% from the measured ones, and within 25% four times in five, though small ones can be far off."}, "notes": ["The gradients are for atoms at rest. Vzz is the tensor's principal value of largest size. A coupling is the size of eQVzz/h, for the isotope's tabulated quadrupole moment Q (Stone, IAEA, INDC(NDS)-0833, 2021). A site's number counts its element's sites in the structure's order.", "Spin–orbit coupling is left out, which can move the gradients at and beside Hf. In our tests it moved some heavy elements' by next to nothing, and Bi's in Bi₂Se₃ by over half."], "caution": "Some of these results are doubtful; see the notes after them.", "values": {"sites": {"Hf": {"Vzz_1e21_V_per_m2": -2.32, "asymmetry": 0.0, "isotope": "177Hf", "quadrupole_coupling_size_MHz": 189, "highest_NQR_line_MHz": 40.5}, "Pd1": {"Vzz_1e21_V_per_m2": -10.9, "asymmetry": 0.0, "isotope": "105Pd", "quadrupole_coupling_size_MHz": 174, "highest_NQR_line_MHz": 52.2}, "Pd2": {"Vzz_1e21_V_per_m2": -1.15, "asymmetry": 0.36, "isotope": "105Pd", "quadrupole_coupling_size_MHz": 18.4, "highest_NQR_line_MHz": 5.4}, "Pd3": {"Vzz_1e21_V_per_m2": -1.02, "asymmetry": 0.0, "isotope": "105Pd", "quadrupole_coupling_size_MHz": 16.3, "highest_NQR_line_MHz": 4.9}, "Pd4": {"Vzz_1e21_V_per_m2": -5.73, "asymmetry": 0.11, "isotope": "105Pd", "quadrupole_coupling_size_MHz": 91.5, "highest_NQR_line_MHz": 27.4}, "Zn": {"Vzz_1e21_V_per_m2": 0.2, "asymmetry": 0.0, "Vzz_axis": "along c", "isotope": "67Zn", "quadrupole_coupling_size_MHz": 0.587, "highest_NQR_line_MHz": 0.176}}}, "structure": {"cell": {"a": 3.926, "c": 11.674}, "sites": [["Hf", "1a", 0, 0, 0], ["Pd", "1c", 0.5, 0.5, 0], ["Pd", "2e", 0, 0.5, 0.5], ["Pd", "2h", 0.5, 0.5, 0.334], ["Pd", "4i", 0, 0.5, 0.1707], ["Zn", "2g", 0, 0, 0.3406]], "relaxed_in": "r²SCAN", "starting_structure": "a calculated one from the Alexandria database"}, "ground_state": {"method": "r²SCAN", "program": "our DFT code", "energy_above_hull_meV_per_atom": 44, "magnetic_order": "none"}, "notes_on_the_results": {"notes": ["The gradient at Pd1, Pd2, Pd3 and Pd4 is what is left of large parts that cancel. In our repeats of gradients over 0.3 × 10²¹ V/m² that passed our other checks, our DFT code's and VASP's sizes differed by over a quarter at 3 of 36 sites of Pd and 12 of 55 of Pt.", "At Hf, Pd1, Pd2, Pd3 and Pd4, a coarser mesh of k-points may change the gradient by up to a quarter, or by 0.04 × 10²¹ V/m² where it is small."]}, "run_times": {"this_property": ["Our DFT code, r²SCAN single point with electric field gradients (12 atoms, 1,024 k-points): 9 s on 16 vCPUs (AMD EPYC).", "Our DFT code, r²SCAN single point with electric field gradients (12 atoms, 486 k-points): 33 s on 4 vCPUs (Intel Xeon).", "Together these used 4.6 vCPU-minutes."]}}